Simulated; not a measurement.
{"formula": "LaScO3", "space_group": "I4/mcm", "property": "elastic stiffness", "method": {"name": "r²SCAN, from the stresses under small strains with the atoms relaxed, at 0 K", "program": "dft", "known_error": "In our tests of r²SCAN on semiconductors and insulators without moments, the bulk modulus was typically 6% from the measured one (167 crystals), and the shear modulus 4%, mostly too high (57)."}, "notes": ["The remaining notes are on the crystal's structure and ground state.", "The gap in r²SCAN is typically 20 to 30% too narrow, by our tests."], "caution": "Some of these results are doubtful; see the notes after them.", "structure": {"cell": {"a": 5.692, "c": 8.142}, "sites": [["La", "4b", 0, 0.5, 0.25], ["Sc", "4c", 0, 0, 0], ["O", "4a", 0, 0, 0.25], ["O", "8h", 0.1774, 0.6774, 0]], "relaxed_in": "r²SCAN", "starting_structure": "a calculated one from the Alexandria database"}, "values": {"bulk_modulus_GPa": null, "shear_modulus_GPa": null, "young_modulus_GPa": null, "poisson_ratio": null, "elastically_stable": null, "elastic_constants_GPa": null, "density_g_per_cm3": 5.84}, "measured": ["Measured on LaScO3 (perovskite, Pnma): density 5.786 g/cm³ (from unit-cell volume)."], "ground_state": {"method": "r²SCAN", "program": "dft", "energy_above_hull_meV_per_atom": 49, "magnetic_order": "none"}, "notes_on_the_results": {"notes": ["A strain of about 1% moves atoms by up to 0.45 Å, and that cell ends about 21 meV per atom below the relaxed crystal. So the crystal is unstable, or only a small barrier keeps it from a lower structure, and there are no reliable elastic constants. Atoms of the site O1, counting that element's sites in the structure's order, move furthest, one of them roughly along b, under the strain ε₂ = −1%, ε₅ = +1.5% (x along a and y in the plane of a and b).", "A linear fit to the stresses all the same gives, in GPa, C₁₁ = 272, C₁₂ = 92.2, C₁₃ = 107, C₃₃ = 408, C₄₄ = 74.2, C₆₆ = 82.6 (atoms relaxed under strains of about 1%, x along a and y in the plane of a and b). Hill's mean of those gives a bulk modulus of 171 GPa and a shear modulus of 87.4 GPa. These numbers may be far off, and don't count as results.", "That fit includes the lower structure's stress, so its numbers aren't this crystal's.", "The remaining notes are on the crystal's structure and ground state.", "The crystal lies 49 meV per atom above another structure of this formula, a measured one (COD 1532823) in space group Pnma."]}, "run_times": {"this_property": ["r²SCAN relaxation in a fixed cell for the elastic constants, 2 runs (10 atoms, 5×5×5 k-mesh, 7 steps): 13 to 18 s each on 16 vCPUs (AMD EPYC).", "r²SCAN relaxation in a fixed cell for the elastic constants, 2 runs (10 atoms, 5×5×5 k-mesh, 4 steps): 14 to 15 s each on 4 vCPUs (AMD EPYC).", "Together these used 10 vCPU-minutes."]}}